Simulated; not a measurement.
{"formula": "HoWO4Cl", "space_group": "C2/m", "property": "orbital make-up of the electronic states", "method": {"name": "r²SCAN, with Löwdin's projections of the states", "program": "our DFT code", "known_error": "In our tests on 61 crystals, our DFT code and VASP agreed within 0.05 eV on a centre and 1 point on a share nine times in ten, but another choice of orbitals often changes a share by 10 to 60% of itself, and typically moves a centre by 0.1 eV, or by 0.3 for an early metal's d and 0.7 for a metal's p."}, "notes": ["Our DFT code projects the states on free atoms' orbitals, made orthogonal by Löwdin's method, and our own script averages over energy, so counts and shares are approximate.", "A shell's centre is the mean energy of the middle 80% of its filled states, over all its element's atoms, and its marks are the means around their 10% and 90% points. Its count includes its share of the bonds, so a formally empty shell has one too.", "What a shell has below the lowest energy that is counted, as in the 2s bands of N, O and F, is left out, so its count can be short.", "Energies are from the valence-band top, and states are counted down to −12 eV. A shell may have gaps between its marks, so its centre is a mean and needn't be a level. Weight in a distant band can pull a mark far out, and the centre too.", "The shares of the highest filled and the lowest empty state are means over any states that are degenerate with them. Those within 0.3 eV can differ, since a flatter band nearby can outweigh that state.", "The rest of the states lies in shells that aren't named, such as most elements' outer s, or in no orbital, as between the atoms. Most metals' empty p shells aren't projected on, so their neighbours' counts and shares take in part of that weight.", "The d shell of Ho is wide enough to take in part of the neighbours' states, so its weight in the filled states can be too high.", "These states are calculated without spin–orbit coupling, which would split W 5d.", "The remaining notes are on the crystal's structure and ground state.", "Ho is calculated as trivalent, with its 4f electrons held in the core, so their moment and levels are left out. Its PAW file is pslibrary's, regenerated with an added f projector that was set by agreement with VASP.", "The gap in r²SCAN is usually too narrow, but the 4f levels that are left out, above all Pr's and Tb's, can really lie inside a wide gap, and make the real one narrower still.", "The ground state's values with spin–orbit coupling are our DFT code's without it, plus the changes that VASP finds in r²SCAN, since our DFT code can't add it with our PAW files that hold 4f electrons in the core."], "values": {"filled_shells": {"Ho 5d": {"electrons_per_atom": 1.2, "centre_eV": -3.31, "lower_mark_eV": -5.2, "upper_mark_eV": -1.1}, "W 5d": {"electrons_per_atom": 3.1, "centre_eV": -4.58, "lower_mark_eV": -5.3, "upper_mark_eV": -3.4}, "O 2p": {"electrons_per_atom": 4.8, "centre_eV": -3.04, "lower_mark_eV": -5.0, "upper_mark_eV": -1.3}, "Cl 3p": {"electrons_per_atom": 5.5, "centre_eV": -1.06, "lower_mark_eV": -2.4, "upper_mark_eV": -0.3}}, "shares_within_0.3_eV_of_the_valence_band_top_percent": {"Cl 3p": 93, "Ho 5d": 3, "O 2p": 2, "the rest": 1}, "shares_within_0.3_eV_of_the_conduction_band_bottom_percent": {"W 5d": 53, "Ho 5d": 22, "O 2p": 21, "Cl 3p": 1, "the rest": 3}, "shares_of_the_highest_filled_state_percent": {"Cl 3p": 93, "Ho 5d": 3, "O 2p": 2, "the rest": 1}, "shares_of_the_lowest_empty_state_percent": {"W 5d": 53, "Ho 5d": 25, "O 2p": 17, "Cl 3p": 2, "the rest": 2}}, "structure": {"cell": {"a": 10.225, "b": 7.21, "c": 6.825, "beta": 107.63}, "sites": [["Ho", "4i", 0.2231, 0, 0.1132], ["W", "4i", 0.3631, 0, 0.7329], ["O", "4i", 0.297, 0, 0.4638], ["O", "4i", 0.4556, 0, 0.1937], ["O", "8j", 0.201, 0.3087, 0.1556], ["Cl", "4i", 0.0095, 0, 0.7648]], "relaxed_in": "r²SCAN", "starting_structure": "a calculated one from the Materials Project"}, "ground_state": {"method": "r²SCAN", "program": "our DFT code", "energy_above_hull_meV_per_atom": 0, "magnetic_order_without_4f_moments": "none"}, "run_times": {"this_property": ["Our DFT code, r²SCAN single point with density of states (14 atoms, 100 k-points, 900-point k-mesh for the density of states): 25 s on 16 vCPUs (AMD EPYC)."]}}